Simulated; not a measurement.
{"formula": "Li7Ni5O12", "space_group": "C2", "property": "refractive index and optical absorption", "method": {"name": "r²SCAN+U by independent particles, moved to HSE06's gap, without excitons, local fields, phonons or spin–orbit coupling", "program": "dft", "known_error": "We have no test on magnets, and in our tests on 54 other crystals with direct gaps over 1.2 eV, it missed the refractive index measured below the gap by 3% on average."}, "notes": ["The onsets share the error of HSE06's gap. In our tests on 44 magnetic insulators of 3d metals, HSE06 missed the measured gap, mostly an edge of absorption, by 0.7 eV on average, and was usually too wide.", "The remaining notes are on the crystal's structure and ground state.", "In our tests on oxides of divalent Mn or Ni, the gap in r²SCAN with a U was mostly too narrow, by up to 1.8 eV.", "r²SCAN+U can choose the wrong magnetic order, or give one to a crystal that really has none."], "caution": "Some of these results are doubtful; see the notes after them.", "structure": {"cell": {"a": 4.886, "b": 8.528, "c": 9.516, "beta": 100}, "sites": [["Li", "2a", 0, 0, 0], ["Li", "4c", 0.2439, 0.0046, 0.7534], ["Li", "4c", 0.244, 0.8334, 0.2464], ["Li", "4c", 0.2451, 0.1633, 0.247], ["Ni", "2a", 0, 0.3335, 0], ["Ni", "2a", 0, 0.6667, 0], ["Ni", "2b", 0, 0.1636, 0.5], ["Ni", "2b", 0, 0.4995, 0.5], ["Ni", "2b", 0, 0.829, 0.5], ["O", "4c", 0.1034, 0.4998, 0.8892], ["O", "4c", 0.1128, 0.0068, 0.3841], ["O", "4c", 0.142, 0.3196, 0.3912], ["O", "4c", 0.1415, 0.1802, 0.8907], ["O", "4c", 0.1416, 0.8202, 0.8897], ["O", "4c", 0.1497, 0.6686, 0.3837]], "relaxed_in": "r²SCAN+U (U = 2.4 eV on Ni)", "starting_structure": "a calculated one from the Alexandria database"}, "values": {"refractive_index_at_long_wavelengths": 2.57, "electronic_permittivity": 6.63, "refractive_index_at_589_nm": 2.77, "refractive_index_at_589_nm_by_polarisation": {"nearly perpendicular to the bc plane": 2.61, "along c": 2.75, "at 4° from b": 2.95}, "birefringence_at_long_wavelengths": 0.318, "birefringence_at_589_nm": 0.335, "abbe_number": null, "onset_of_direct_absorption_at_1_per_μm_eV": 1.97, "onset_above_band_gap_eV": 0.01, "onset_of_direct_absorption_at_10_per_μm_eV": 2.0, "direct_absorption_at_589_nm_per_μm": 2.1, "efficiency_of_an_ideal_solar_cell_0.5_μm_thick_by_direct_absorption_percent": 21.5}, "ground_state": {"method": "r²SCAN+U", "program": "dft", "energy_above_hull_meV_per_atom": 7, "magnetic_order": "antiferromagnetic"}, "notes_on_the_results": {"notes": ["Every transition is moved up by 1.27 eV, which makes the least direct gap 1.97 eV, as in HSE06. That is also its band gap, to within 0.02 eV.", "The transition across r²SCAN+U's least direct gap is weak: its Kane energy 2|p|²/m is 0.03 eV, as a mean over polarisations. The first transition at that point whose mean Kane energy is 1 eV or more lies 3.03 eV higher. But absorption is strong just above that gap, so the transition across the least direct gap doesn't describe the edge.", "The polarisations' onsets lie close together: their spread, from where one reaches 1 per μm to where all do, is 0.03 eV.", "Up to 9 eV, the mean ε₂, smoothed by 0.1 eV, has peaks of 3.2 at 2.4 eV, 10 at 4.1 eV and 9.8 at 5.2 eV.", "Light of 589 nm lies above the direct gap, so the index there is the real part of a complex one, which we haven't tested and which can change fast with the wavelength. The mean index doesn't rise from 656 nm to 486, where it is 3.01 and 2.80, so it has no Abbe number.", "Sunlight (AM1.5G) offers 15.5 mA/cm² above the band gap of 1.96 eV, of which a film 500 nm thick on a mirror, with no reflection at its front, absorbs 14.1. With only the radiative loss of a perfect absorber with that gap, a film's efficiency would be 21.5%. That is as uncertain as the absorption near the edge.", "The shift exceeds the gap that it corrects, so the strength of the absorption near the edge is uncertain. Where that absorption is strong, the index is uncertain too, even at long wavelengths. In a magnet one shift for all transitions is crude, and those within an ion's own shell, which colour many such crystals, are missing."]}, "run_times": {"this_property": ["HSE06 single point with band energies (48 atoms, 20 k-points, bands at 11 k-points, spin-polarised): 4.0 min on 32 vCPUs (Intel Xeon).", "r²SCAN+U single point with independent-particle optics (48 atoms, 128 k-points, 337 bands, k·p interpolation between the k-points, spin-polarised): 7.2 min on 16 vCPUs (Intel Xeon).", "r²SCAN+U single point with independent-particle optics (48 atoms, 128 k-points, 1 k-point for the optics, 106 empty bands, spin-polarised): 16 min on 16 vCPUs (Intel Xeon).", "Together these used 8.3 vCPU-hours."]}}